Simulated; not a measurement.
{"subject": "Diffusion of one Na adatom on Mo(211)", "series": ["Adatoms on Mo(211), in which the adatom changes", "Na adatoms on metals' bcc (211) faces, in which the substrate's metal changes"], "substrate": "The cell has Mo₈₄ and one adatom, in 10.89 × 13.34 Å at 90°, and is 23.2 Å high. It was cut from the bcc crystal (a = 3.143 Å in r²SCAN+rVV10), with close-packed rows along x, and its lowest 36 atoms are held. The clean slab was relaxed in each semilocal method, also from one random shake, which found nothing lower by over 0.02 eV. No other reconstruction was tried, whatever the real face does.", "method": {"r²SCAN+rVV10": "Plane-wave PAW in the DFT code, with a cutoff of 450 eV (the middle of a smooth one), 3 × 3 k-points centred on Γ, Gaussian smearing of 0.15 eV extrapolated to zero, and a dipole correction. Sites and saddles were run without spin, unless a test of each found a lower magnetic state. Each site and saddle is converged to 0.03 eV/Å on DFT's own forces, and each saddle's DFT curvature along its path is negative or nearly zero, unless a doubt says otherwise. Forces had an SCF tolerance of 1e-6 eV an atom, which is looser than the default. Each energy had the default, and the program's search for lower electronic states. In a magnetic slab that search keeps the order of the slab's moments.", "PBEsol": "Converged in the same way at its own lattice constant (-0.4%), with a cutoff of 420 eV. Its points began at r²SCAN+rVV10's, and it had no search of its own for other sites or paths.", "RPBE": "Converged in the same way at its own lattice constant (+1.0%), with a cutoff of 420 eV. Its points began at r²SCAN+rVV10's, and it had no search of its own for other sites or paths.", "search": "The learned potential PET-MAD-S v1.6.0, corrected to this case's 18 r²SCAN+rVV10 points, proposed the structures. From 9 unlike places it found 1 site and traced 4 paths between sites, and 4 exchanges with one surface atom, of which DFT followed the lowest if it came within about 0.6 eV of the hops. Every energy here is DFT's, but which sites a saddle joins, and the stability of each point in other directions, rest on that corrected potential. An exchange that DFT didn't follow can still end far below the adatom's lowest site.", "left_out": "The energies have no zero-point or thermal part, and no spin–orbit coupling. The cell is neutral, and the surface has no defects but those named."}, "known_errors": ["Against 87 measured barriers on flat faces, mostly of metals, r²SCAN+rVV10's median error is 26% (0.08 eV), more often too high than too low, which misses our mark of 20%. Between cases that share an adatom or a substrate and differ by over 0.1 eV, it has the right order in 169 of 186 pairs, with a mean error of 47% of the mean difference. The measurements have errors too, and those of different laboratories sometimes differ severalfold. On the 67 that all three have, the median errors are 25% in r²SCAN+rVV10, 26% in PBEsol and 19% in RPBE.", "Against 26 measured adsorption energies of metal atoms, nearly all on metals, r²SCAN+rVV10's median error is 26% (0.53 eV; always guessing the measured median gives 15%), and it binds too strongly in 21. That misses our mark of 10%.", "A harder search from other starts, begun on another potential, was made for 24 random cases of this sort. It changed none of 31 barriers by over 0.03 eV, and 2 more had a value in only one of the searches. Rearranged structures are only met by chance, and it met one over 0.1 eV below the usual search's lowest in 1 of those cases. In one its lowest site was 1.6 eV (20%) higher.", "In 15 random cases on flat metals, two more layers with a finer k-mesh and more vacuum changed barriers by a mean of 0.01 eV (2% of their mean size) and at most 0.03 eV, and adsorption energies by a mean of 0.04 eV (1% or less of their mean size) and at most 0.14 eV. In 1 case the larger cell gave no barrier. In one more the two cells' lowest sites were unlike structures, 2.8 eV apart.", "In 11 random cases on flat metals, a wider cell changed barriers by a mean of 0.01 eV (3% of their mean size) and at most 0.07 eV, and adsorption energies by a mean of 0.04 eV (1% of their mean size) and at most 0.11 eV. In one more the two cells' lowest sites were unlike structures, 1.1 eV apart."], "meanings": "An adsorption energy is from the clean slab and the free atom, and is negative where the atom binds. A barrier for hopping is the highest saddle on the lowest route that was found from the adatom's lowest site to a copy of it, less that site's energy. A structure counts as rearranged, and not as a site, if an atom of the slab has left its place, or if the adatom lies over 2 Å below where it would touch the slab from above (by covalent radii).", "doubts": ["Some of these results are doubtful; see the notes after them."], "energies_eV": {"barrier for hopping, in the easiest direction": {"r²SCAN+rVV10": 0.049, "PBEsol": 0.055, "RPBE": 0.052}, "barrier for hopping, in any other direction": {"r²SCAN+rVV10": 0.53, "PBEsol": 0.526, "RPBE": 0.487}, "adsorption energy": {"r²SCAN+rVV10": -2.154, "PBEsol": -2.108, "RPBE": -1.769}}, "agreement_between_methods": ["The barrier for hopping spans 0.006 eV among these 3 methods, or 12% of their mean size.", "The adsorption energy spans 0.385 eV among these 3 methods, or 19% of their mean size.", "They agree on the sign of each energy that more than one of them gives."], "rates_per_second": {"about": "At 25, 100, 250 and 400 °C, for crossing one copy of that saddle from the site that its barrier counts from, by transition-state theory with no tunnelling or recrossing. Every method takes r²SCAN+rVV10's prefactors, which treat the adatom alone, on a held slab, as a quantum harmonic oscillator. The prefactors haven't been checked against measurements, and an error of 0.1 eV in a barrier changes a rate 49-fold at 25 °C and 5.6-fold at 400 °C.", "hopping, in the easiest direction": {"prefactor": "1.4e12, 1.4e12, 1.4e12, 1.4e12 (from vibrations of 1.4, 3.3 and 4.5 THz at the site, and 3.3 and 4.5 THz across the saddle)", "note": "The barrier is under 3 kT from 25 °C in r²SCAN+rVV10, PBEsol and RPBE. The motion is then no longer by separate hops, and the rate is only a scale.", "r²SCAN+rVV10": "2.1e11, 3.1e11, 4.8e11, 6.1e11", "PBEsol": "1.7e11, 2.6e11, 4.2e11, 5.5e11", "RPBE": "1.9e11, 2.8e11, 4.5e11, 5.8e11", "fastest_over_slowest": "1.3, 1.2, 1.1, 1.1"}, "hopping, in any other direction": {"prefactor": "3.1e12, 3.1e12, 3.1e12, 3.1e12 (from vibrations of 1.4, 3.3 and 4.5 THz at the site, and 1.4 and 4.8 THz across the saddle)", "r²SCAN+rVV10": "3.4e3, 2.2e5, 2.4e7, 3.3e8", "PBEsol": "4.0e3, 2.4e5, 2.6e7, 3.6e8", "RPBE": "1.8e4, 8.2e5, 6.3e7, 7.0e8", "fastest_over_slowest": "5.3, 3.8, 2.6, 2.1"}}, "routes_in_r²SCAN+rVV10": {"barrier for hopping, in the easiest direction": "The route runs along the close-packed rows. On the corrected potential the route has 1 move, of 2.7 Å, and advances by (2.7, 0.0) Å.", "barrier for hopping, in any other direction": "The route runs across the close-packed rows. On the corrected potential the route has 1 move, of 4.5 Å, and advances by (0.0, -4.5) Å."}, "sites_and_saddles_in_r²SCAN+rVV10": {"lowest site": {"nearest_neighbours_A": "1 Mo at 3.25, 1 Mo at 3.26, 1 Mo at 3.28, 2 Mo at 3.51, 1 Mo at 3.73", "height_over_the_clean_slab's_outermost_atom_A": 2.12, "most_displaced_atom_of_the_slab": "Mo, by 0.04 Å", "adatom's_Bader_charge_e": 0.78, "adatom's_Hirshfeld_moment_muB": 0.02, "cell's_moment_muB": 0.4, "change_in_the_work_function_eV": -0.51, "atoms_around_the_adatom_A": "Na 0.00 0.00 0.00; Mo -0.98 -2.26 -2.13; Mo -0.98 2.26 -2.13; Mo 0.78 0.00 -3.19; Mo 1.71 2.23 -2.11; Mo 1.71 -2.23 -2.11; Mo -1.93 0.00 -3.18"}, "saddle of the hop in the easiest direction": {"energy_over_the_lowest_site_eV": 0.049, "nearest_neighbours_A": "1 Mo at 3.16, 1 Mo at 3.17, 1 Mo at 3.30", "height_over_the_clean_slab's_outermost_atom_A": 2.16, "most_displaced_atom_of_the_slab": "Mo, by 0.05 Å", "adatom's_Bader_charge_e": 0.79, "adatom's_Hirshfeld_moment_muB": 0.03, "cell's_moment_muB": 0.61, "change_in_the_work_function_eV": -0.54, "adatom's_rough_share_of_the_motion_along_the_path": 1.0, "atoms_around_the_adatom_A": "Na 0.00 0.00 0.00; Mo 0.33 2.27 -2.18; Mo 0.33 -2.27 -2.18; Mo -0.62 0.00 -3.24; Mo 2.09 0.00 -3.23; Mo -2.37 2.23 -2.15; Mo -2.37 -2.23 -2.15"}, "saddle of the hop in another direction": {"energy_over_the_lowest_site_eV": 0.53, "nearest_neighbours_A": "1 Mo at 3.14, 1 Mo at 3.21", "height_over_the_clean_slab's_outermost_atom_A": 2.86, "most_displaced_atom_of_the_slab": "Mo, by 0.04 Å", "adatom's_Bader_charge_e": 0.76, "adatom's_Hirshfeld_moment_muB": 0.01, "cell's_moment_muB": 0.35, "change_in_the_work_function_eV": -0.91, "adatom's_rough_share_of_the_motion_along_the_path": 0.98, "atoms_around_the_adatom_A": "Na 0.00 0.00 0.00; Mo -1.24 0.00 -2.88; Mo 1.45 0.00 -2.86; Mo 0.50 2.22 -3.95; Mo 0.50 -2.23 -3.95; Mo -3.97 0.00 -2.85"}}, "clean_surface": {"work_function_eV": {"r²SCAN+rVV10": 4.17, "PBEsol": 4.17, "RPBE": 3.91}, "top_layer's_d_band_centre_from_the_Fermi_level_eV": {"r²SCAN+rVV10": {"Mo": -0.21}}, "largest_Hirshfeld_moment_of_an_atom_muB": {"r²SCAN+rVV10": 0.22, "PBEsol": 0.0, "RPBE": 0.0}}, "free_atom": {"moment_muB": {"r²SCAN+rVV10": 1.0, "PBEsol": 1.0, "RPBE": 1.0}}, "notes_on_the_results": {"doubts": ["The clean slab is magnetic in r²SCAN+rVV10 (up to 0.22 μB on an atom), but not in PBEsol and RPBE. That magnetism may be an error of the functional, which its values then carry."]}, "run_times": ["r²SCAN+rVV10 relaxation of a bulk metal in the DFT code (1 atoms): 9 s on 8 vCPUs (AMD EPYC).", "r²SCAN+rVV10 relaxation of a clean slab (84 atoms): 2,131 s on 16 vCPUs (AMD EPYC).", "search for sites and paths on the learned potential PET-MAD-S v1.6.0 (85 atoms): 190 s on 8 vCPUs (Intel Xeon).", "r²SCAN+rVV10 single points that steer the search in the DFT code, 4 runs (85 atoms): 14 to 24 s each on one H100.", "search for sites and paths on the learned potential PET-MAD-S v1.6.0, corrected to the DFT points so far, 3 runs (85 atoms): 97 to 311 s each on 8 vCPUs (AMD EPYC, Intel Xeon).", "r²SCAN+rVV10 points that settle a minimum, and its search for lower states, in the DFT code (85 atoms): 205 s on one H100.", "r²SCAN+rVV10 points that settle a saddle, and its search for lower states, in the DFT code, 2 runs (85 atoms): 218 to 221 s each on one H100.", "r²SCAN+rVV10 single point of a clean slab, with the search for lower states, in the DFT code (84 atoms): 2,612 s on 16 vCPUs (AMD EPYC).", "r²SCAN+rVV10 states of a free atom in the DFT code (1 atoms): 26 s on 8 vCPUs (AMD EPYC).", "r²SCAN+rVV10 single points for the adatom's vibrations in the DFT code, 3 runs (85 atoms): 54 to 61 s each on one H100.", "PBEsol relaxation of a bulk metal in the DFT code (1 atoms): 7 s on 8 vCPUs (AMD EPYC).", "PBEsol relaxation of a clean slab, 2 runs (84 atoms): 53 to 301 s each on 16 vCPUs (AMD EPYC).", "PBEsol single point of a clean slab, with the search for lower states, in the DFT code (84 atoms): 290 s on 16 vCPUs (AMD EPYC).", "PBEsol states of a free atom in the DFT code (1 atoms): 9 s on 8 vCPUs (AMD EPYC).", "PBEsol points that settle a minimum, and its search for lower states, in the DFT code (85 atoms): 38 s on one H100.", "PBEsol points that settle a saddle, and its search for lower states, in the DFT code, 2 runs (85 atoms): 32 to 93 s each on one H100.", "RPBE relaxation of a bulk metal in the DFT code (1 atoms): 7 s on 8 vCPUs (AMD EPYC).", "RPBE relaxation of a clean slab, 2 runs (84 atoms): 43 to 375 s each on 16 vCPUs (AMD EPYC).", "RPBE single point of a clean slab, with the search for lower states, in the DFT code (84 atoms): 322 s on 16 vCPUs (AMD EPYC).", "RPBE states of a free atom in the DFT code (1 atoms): 10 s on 8 vCPUs (AMD EPYC).", "RPBE points that settle a minimum, and its search for lower states, in the DFT code (85 atoms): 38 s on one H100.", "RPBE points that settle a saddle, and its search for lower states, in the DFT code, 2 runs (85 atoms): 46 to 47 s each on one H100."]}